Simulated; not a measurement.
{"formula": "C12H6N2O2S2", "space_group": "P2_1/c", "property": "orbital make-up of the electronic states", "method": {"name": "r²SCAN+rVV10, with Löwdin's projections of the states", "program": "our DFT code", "known_error": "In our tests on 61 crystals, our DFT code and VASP agreed within 0.05 eV on a centre and 1 point on a share nine times in ten, but another choice of orbitals often changes a share by 10 to 60% of itself, and typically moves a centre by 0.1 eV, or by 0.3 for an early metal's d and 0.7 for a metal's p."}, "notes": ["Our DFT code projects the states on free atoms' orbitals, made orthogonal by Löwdin's method, and our own script averages over energy, so counts and shares are approximate.", "A shell's centre is the mean energy of the middle 80% of its filled states, over all its element's atoms, and its marks are the means around their 10% and 90% points. Its count includes its share of the bonds, so a formally empty shell has one too.", "Energies are from the valence-band top, and states are counted down to −12 eV. A shell may have gaps between its marks, so its centre is a mean and needn't be a level. Weight in a distant band can pull a mark far out, and the centre too.", "The shares of the highest filled and the lowest empty state are means over any states that are degenerate with them. Those within 0.3 eV can differ, since a flatter band nearby can outweigh that state.", "The rest of the states lies in shells that aren't named, such as most elements' outer s, or in no orbital, as between the atoms."], "caution": "Some of these results are doubtful; see the notes after them.", "values": {"filled_shells": {"C 2p": {"electrons_per_atom": 2.5, "centre_eV": -5.65, "lower_mark_eV": -9.8, "upper_mark_eV": -1.3}, "H 1s": {"electrons_per_atom": 0.6, "centre_eV": -7.54, "lower_mark_eV": -10.6, "upper_mark_eV": -4.9}, "O 2p": {"electrons_per_atom": 4.6, "centre_eV": -4.41, "lower_mark_eV": -7.8, "upper_mark_eV": -1.9}, "N 2p": {"electrons_per_atom": 3.7, "centre_eV": -6.51, "lower_mark_eV": -10.8, "upper_mark_eV": -1.4}, "S 3p": {"electrons_per_atom": 3.7, "centre_eV": -4.12, "lower_mark_eV": -8.0, "upper_mark_eV": -1.2}}, "shares_within_0.3_eV_of_the_valence_band_top_percent": {"C 2p": 78, "O 2p": 12, "N 2p": 7, "S 3p": 1, "the rest": 2}, "shares_within_0.3_eV_of_the_conduction_band_bottom_percent": {"C 2p": 75, "O 2p": 16, "S 3p": 6, "N 2p": 1, "the rest": 3}, "shares_of_the_highest_filled_state_percent": {"C 2p": 79, "O 2p": 13, "N 2p": 7, "the rest": 2}, "shares_of_the_lowest_empty_state_percent": {"C 2p": 77, "O 2p": 17, "S 3p": 3, "the rest": 2}}, "structure": {"cell": {"a": 8.157, "b": 4.682, "c": 15.422, "beta": 115.28}, "sites": [["C", "4e", 0.0035, 0.0752, 0.3762], ["C", "4e", 0.0419, 0.5855, 0.0393], ["C", "4e", 0.1794, 0.7044, 0.5633], ["C", "4e", 0.212, 0.5925, 0.6529], ["C", "4e", 0.3444, 0.1217, 0.1858], ["C", "4e", 0.4146, 0.1663, 0.1197], ["H", "4e", 0.0995, 0.6807, 0.7533], ["H", "4e", 0.3879, 0.2371, 0.2527], ["H", "4e", 0.4812, 0.6836, 0.8755], ["O", "4e", 0.1151, 0.5837, 0.8665], ["N", "4e", 0.103, 0.7276, 0.6889], ["S", "4e", 0.3176, 0.5436, 0.5193]], "relaxed_in": "r²SCAN+rVV10", "starting_structure": "a measured one from the Crystallography Open Database"}, "ground_state": {"method": "r²SCAN+rVV10", "program": "our DFT code", "energy_above_hull_meV_per_atom": 249, "magnetic_order": "none"}, "notes_on_the_results": {"notes": ["What a shell has below the lowest energy that is counted, as in the 2s bands of N, O and F, is left out, so its count can be short. That limit may run through a band here, so the marks and centres of H 1s and N 2p may depend on it.", "The remaining notes are on the crystal's structure and ground state.", "In our tests on crystals of molecules, so narrow a gap in r²SCAN+rVV10 was typically 25 to 40% narrower than HSE06's, which may itself be too narrow."]}, "run_times": {"this_property": ["Our DFT code, r²SCAN+rVV10 single point with density of states (48 atoms, 54 k-points, 336-point k-mesh for the density of states): 80 s on 16 vCPUs (AMD EPYC)."]}}